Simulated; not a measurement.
{"material": "VB₂ on 6H-SiC(0001)", "family": "contacts to silicon carbide", "design": {"semiconductor": "6H-SiC", "face": "(0001)", "contact": "VB2"}, "name": "VB₂ on 6H-SiC(0001)", "semiconductor": "6H-SiC", "semiconductor_face": "(0001)", "contact": "VB2", "contact_structure": "relaxed from COD 2107290", "contact_space_group": "P6/mmm", "spin": "none, so any magnetic order is left out", "terminating_element": null, "segregated_element": null, "method": "Periodic cells of alternating semiconductor and contact, each with two interfaces and its own orientation of the contact, which takes the strain. The learned potential PET-MAD chose each cell's endings and arrangement. Our DFT code then relaxed all but the semiconductor's middle in r²SCAN (PAW, 480 eV). A barrier joins r²SCAN's Fermi level to the bulk's HSE06 band edges through the electrostatic potential in that middle, with spin–orbit coupling in the valence edge. It is the named face's, and the interface energy is the mean of that face's and the opposite one's. The interface energy is against the bulk semiconductor and the strained contact, whose strain energy is the learned potential's, at the chemical potentials given, which are in the middle of any range that is left free, and against the pure element for any added atoms. That with no reservoir has each cell at the potentials that favour it least, of those that the two crystals allow. A relaxation has settled once its forces are under 0.12 eV/Å and the next step promises under 0.03 eV, or once they are under 0.35 eV/Å and two steps have gained under 0.03 eV.", "check_against_measurements": {"summary": "This method failed its comparison with measurements on such contacts. Against 8 published barriers of cleanly laid or reacted contacts on bare 6H-SiC, it was 0.39 eV off (root mean square), and 0.18 eV too high on average. Seven more, on oxygen-covered 3C-SiC, were 0.71 eV too low. Over all 15, the difference between two contacts was 0.51 eV off, which is worse than the 0.41 eV of predicting none, and had the right sign in only 12 of 23 pairs that differ by 0.2 eV or more. Most compounds, and interface energies, are unchecked. The calculated gaps are 0.11 to 0.14 eV under the measured ones in Hara's thesis (Kyoto University). So these values are this method's, and aren't known to be a real contact's.", "properties": {}}, "notes": ["with one cell, the barrier is that of the arrangement found, and another search could give a different one", "on this polar face the barrier is rough, as the potential's slope in the semiconductor's middle is followed in a straight line to the face", "every interface is clean and at 0 K; the search lets the outer 3 to 4 Å of each crystal mix, which for a reactive metal can take up most or all of the contact, as that may be only 11 Å thick", "the search is short and can miss the lowest arrangement, and the barriers have no image lowering or band bending", "the k-mesh is shifted to leave out the zone's centre, so states at a band's very edge aren't sampled; a negative barrier means that the Fermi level lies in the band, and its size is rough", "VASP supplied the band edges' small steps from the k-mesh to the true extrema, and the spin–orbit shift", "the search could add or remove outer atoms, so the element that meets the contact needn't be the one that usually ends this face"], "electron_barrier_eV": 0.09, "hole_barrier_eV": 2.82, "hse06_band_gap_eV": 2.91, "interface_energy_J_per_m2": 1.36, "interface_energy_with_no_reservoir_J_per_m2": 2.84, "values_are": "means over the cells", "cells_without_a_result": 0, "barrier_standard_error_eV": 0.27, "barrier_standard_error_is": "from the 0.27 eV by which such a contact's cells usually scatter", "chemical_potentials_against_the_elements_eV": {"Si": -0.36, "C": -0.36, "V": -1.16, "B": -0.58}, "cells": [{"contact_face": "(0001)", "contact_strains_percent": [3.0, 3.0], "area_angstrom2": 24.6, "formula": "C27B24Si30V15", "electron_barrier_eV": 0.09, "hole_barrier_eV": 2.82, "interface_energy_J_per_m2": 1.36, "rough_electron_barrier_at_the_opposite_face_eV": 0.7, "k_mesh": [6, 6, 1], "largest_force_eV_per_angstrom": 0.117, "relaxation_settled": true, "thickest_mixed_layer_angstrom": 0.0, "contact_atoms": 39, "contact_atoms_over_3.6_angstrom_from_the_semiconductors": 24, "structure_from_the_learned_potential": {"lattice_angstrom": [[0.0, 5.329, 0.0], [-4.615, -2.664, 0.0], [-1.539, -2.652, 38.028]], "species": ["V", "V", "V", "B", "B", "B", "B", "B", "B", "V", "V", "V", "Si", "Si", "Si", "C", "C", "C", "Si", "Si", "Si", "C", "C", "C", "Si", "Si", "Si", "C", "C", "C", "Si", "Si", "Si", "C", "C", "C", "Si", "Si", "Si", "C", "C", "C", "Si", "Si", "Si", "C", "C", "C", "Si", "Si", "Si", "C", "C", "C", "Si", "Si", "Si", "C", "C", "C", "Si", "Si", "Si", "C", "C", "C", "Si", "Si", "Si", "V", "V", "V", "B", "B", "B", "B", "B", "B", "V", "V", "V", "B", "B", "B", "B", "B", "B", "V", "V", "V", "B", "B", "B", "B", "B", "B"], "cartesian_positions_angstrom": [[-1.536, 2.658, -16.912], [-4.612, 2.658, -16.912], [-3.074, -0.006, -16.912], [-4.613, 0.883, -15.375], [-3.075, 3.548, -15.375], [-1.537, 0.883, -15.375], [-4.613, -0.894, -15.353], [-1.536, 4.435, -15.353], [-3.075, 1.771, -15.353], [-4.612, 2.659, -13.976], [-3.074, -0.005, -13.976], [-1.536, 2.659, -13.976], [-1.538, 0.886, -12.242], [-4.614, 0.886, -12.242], [-3.076, 3.55, -12.242], [-1.538, 0.887, -10.386], [-4.614, 0.887, -10.386], [-3.076, 3.552, -10.386], [-4.616, -0.89, -9.752], [-1.538, -0.89, -9.752], [-3.077, 1.776, -9.752], [-4.616, -0.889, -7.876], [-1.539, -0.889, -7.877], [-3.078, 1.776, -7.876], [-1.539, 2.664, -7.232], [-3.077, -0.0, -7.232], [-0.001, -0.0, -7.232], [-3.077, 0.0, -5.346], [-0.002, 0.0, -5.347], [-1.539, 2.664, -5.346], [-0.0, 1.776, -4.716], [-1.539, 4.44, -4.716], [-3.078, 1.777, -4.716], [0.0, 1.776, -2.831], [-1.538, 4.441, -2.831], [-3.077, 1.776, -2.831], [-1.538, 0.888, -2.204], [-3.077, -1.776, -2.204], [0.0, 3.553, -2.204], [-1.538, 0.888, -0.317], [-3.077, -1.776, -0.317], [0.0, 3.553, -0.317], [-3.077, 0.0, 0.314], [0.0, 0.0, 0.314], [-1.538, 2.664, 0.314], [-3.077, 0.0, 2.206], [0.0, 0.0, 2.206], [-1.538, 2.664, 2.206], [-1.538, 0.888, 2.831], [-3.077, -1.776, 2.831], [0.0, 3.553, 2.831], [-1.538, 0.889, 4.729], [-3.076, -1.776, 4.729], [0.0, 3.553, 4.729], [0.0, 1.776, 5.342], [-1.538, 4.441, 5.342], [-3.077, 1.776, 5.342], [-1.538, 4.442, 7.249], [-4.614, -0.887, 7.249], [-3.076, 1.778, 7.249], [-1.538, 2.666, 7.86], [-4.615, 2.666, 7.86], [-3.076, 0.002, 7.86], [-1.541, 2.666, 9.774], [-4.618, 2.666, 9.774], [-3.079, 0.002, 9.774], [-3.079, 1.777, 10.371], [-1.54, 4.442, 10.371], [-4.617, -0.887, 10.371], [-1.539, 2.668, 12.224], [-4.616, 2.668, 12.224], [-3.078, 0.004, 12.224], [-1.539, 0.892, 13.599], [-4.615, 0.892, 13.599], [-3.077, 3.557, 13.599], [-4.615, -0.884, 13.631], [-1.539, 4.445, 13.631], [-3.077, 1.78, 13.631], [-3.076, 0.004, 15.154], [-4.614, 2.669, 15.154], [-1.538, 2.669, 15.154], [-3.076, 1.781, 16.633], [-4.615, 0.893, 16.632], [-4.615, -0.884, 16.633], [-1.538, 0.893, 16.632], [-1.538, 4.445, 16.633], [-3.077, 3.558, 16.632], [-4.614, 2.67, 18.139], [-1.537, 2.67, 18.139], [-3.076, 0.005, 18.139], [-3.076, 1.782, 19.642], [-4.614, 0.894, 19.642], [-4.614, -0.882, 19.642], [-1.538, 0.894, 19.642], [-1.537, 4.446, 19.642], [-3.076, 3.559, 19.642]]}, "structure_relaxed_in_r2scan": {"lattice_angstrom": [[0.0, 5.329, 0.0], [-4.615, -2.664, 0.0], [-1.536, -2.661, 37.972]], "species": ["V", "V", "V", "B", "B", "B", "B", "B", "B", "V", "V", "V", "Si", "Si", "Si", "C", "C", "C", "Si", "Si", "Si", "C", "C", "C", "Si", "Si", "Si", "C", "C", "C", "Si", "Si", "Si", "C", "C", "C", "Si", "Si", "Si", "C", "C", "C", "Si", "Si", "Si", "C", "C", "C", "Si", "Si", "Si", "C", "C", "C", "Si", "Si", "Si", "C", "C", "C", "Si", "Si", "Si", "C", "C", "C", "Si", "Si", "Si", "V", "V", "V", "B", "B", "B", "B", "B", "B", "V", "V", "V", "B", "B", "B", "B", "B", "B", "V", "V", "V", "B", "B", "B", "B", "B", "B"], "cartesian_positions_angstrom": [[-1.541, 2.664, -16.916], [-4.618, 2.664, -16.916], [-3.079, -0.001, -16.916], [-4.616, 0.887, -15.401], [-3.078, 3.551, -15.401], [-1.54, 0.887, -15.401], [-4.616, -0.89, -15.367], [-1.539, 4.439, -15.367], [-3.078, 1.775, -15.367], [-4.615, 2.662, -13.987], [-3.077, -0.002, -13.987], [-1.538, 2.662, -13.987], [-1.537, 0.886, -12.26], [-4.614, 0.886, -12.26], [-3.075, 3.55, -12.26], [-1.538, 0.887, -10.378], [-4.614, 0.887, -10.378], [-3.076, 3.552, -10.378], [-4.614, -0.89, -9.759], [-1.537, -0.889, -9.759], [-3.076, 1.776, -9.759], [-4.614, -0.889, -7.87], [-1.538, -0.889, -7.87], [-3.076, 1.776, -7.87], [-1.537, 2.663, -7.239], [-3.076, -0.001, -7.239], [0.001, -0.001, -7.239], [-3.076, -0.001, -5.344], [0.0, -0.001, -5.344], [-1.538, 2.664, -5.344], [0.0, 1.775, -4.72], [-1.538, 4.44, -4.72], [-3.076, 1.776, -4.72], [0.0, 1.776, -2.831], [-1.538, 4.441, -2.831], [-3.077, 1.776, -2.831], [-1.538, 0.888, -2.204], [-3.077, -1.776, -2.204], [0.0, 3.553, -2.204], [-1.538, 0.888, -0.317], [-3.077, -1.776, -0.317], [0.0, 3.553, -0.317], [-3.077, 0.0, 0.314], [0.0, 0.0, 0.314], [-1.538, 2.664, 0.314], [-3.077, 0.0, 2.206], [0.0, 0.0, 2.206], [-1.538, 2.664, 2.206], [-1.538, 0.888, 2.831], [-3.077, -1.776, 2.831], [0.0, 3.553, 2.831], [-1.538, 0.888, 4.724], [-3.076, -1.777, 4.724], [0.0, 3.553, 4.724], [0.0, 1.776, 5.345], [-1.538, 4.441, 5.345], [-3.076, 1.776, 5.346], [-1.538, 4.441, 7.241], [-4.614, -0.888, 7.241], [-3.076, 1.777, 7.242], [-1.538, 2.665, 7.865], [-4.614, 2.665, 7.865], [-3.076, 0.0, 7.865], [-1.538, 2.666, 9.754], [-4.615, 2.666, 9.754], [-3.077, 0.002, 9.754], [-3.077, 1.778, 10.384], [-1.539, 4.443, 10.384], [-4.615, -0.886, 10.384], [-1.539, 2.667, 12.238], [-4.615, 2.667, 12.238], [-3.077, 0.002, 12.238], [-1.539, 0.891, 13.625], [-4.616, 0.891, 13.625], [-3.077, 3.555, 13.625], [-4.617, -0.885, 13.641], [-1.54, 4.444, 13.641], [-3.078, 1.78, 13.641], [-3.078, 0.003, 15.159], [-4.616, 2.668, 15.159], [-1.539, 2.668, 15.159], [-3.077, 1.779, 16.622], [-4.616, 0.891, 16.624], [-4.615, -0.885, 16.622], [-1.539, 0.891, 16.624], [-1.539, 4.444, 16.622], [-3.078, 3.556, 16.624], [-4.615, 2.667, 18.111], [-1.538, 2.667, 18.111], [-3.077, 0.003, 18.111], [-3.075, 1.778, 19.599], [-4.615, 0.891, 19.604], [-4.614, -0.886, 19.599], [-1.538, 0.891, 19.604], [-1.537, 4.443, 19.599], [-3.076, 3.556, 19.604]]}}], "notes_on_the_results": {"notes": ["the search could add or remove atoms at the chemical potentials given, as if from a reservoir, and the interface energy includes what that gained; had the two crystals been their only source, with pure elements left over, the same cells would give 2.84 J/m², or less if those elements reacted in turn"]}, "run_times": ["structure search with the learned potential PET-MAD, 3 runs (96 to 210 atoms): 645 to 1,565 s each on 16 vCPUs (AMD EPYC).", "r²SCAN relaxation in our DFT code (96 atoms): 154 s on 16 vCPUs (Intel Xeon).", "r²SCAN single point in our DFT code (96 atoms): 194 s on 16 vCPUs (AMD EPYC)."]}